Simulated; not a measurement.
{"formula": "Cs3Sc2Br9", "space_group": "P6_3/mmc", "property": "Bader charges", "method": {"name": "r²SCAN+rVV10, with Bader's analysis of the density", "program": "our DFT code", "known_error": "In our tests on over 100 crystals, our DFT code's and VASP's mean charges of an element differed by 0.01 e in the median, and by about 0.3 e at most, in perchlorates, where our DFT code's match a calculation with all the electrons."}, "notes": ["A Bader charge is not an oxidation state: in a salt it's usually smaller, and in an alloy it also counts how the atoms share the space.", "Our own script averages the atoms' charges, and gives any maximum of the density on a bond between two like atoms of a non-metal or metalloid to those atoms.", "The remaining notes are on the crystal's structure and ground state.", "The gap of a halide in r²SCAN+rVV10 is typically 25 to 35% too narrow, by our tests."], "values": {"mean_charges_e": {"Cs": 0.86, "Sc": 1.9, "Br": -0.71}, "mean_basin_volumes_Å3": {"Cs": 38.1, "Sc": 10.3, "Br": 38.0}}, "structure": {"cell": {"a": 7.613, "c": 19.026}, "sites": [["Cs", "2b", 0, 0, 0.25], ["Cs", "4f", "1/3", "2/3", 0.0778], ["Sc", "4f", "1/3", "2/3", 0.6545], ["Br", "6h", 0.5078, 0.0156, 0.25], ["Br", "12k", 0.1674, 0.3348, 0.5861]], "relaxed_in": "r²SCAN+rVV10", "starting_structure": "a calculated one from the Materials Project"}, "ground_state": {"method": "r²SCAN+rVV10", "program": "our DFT code", "energy_above_hull_meV_per_atom": 0, "magnetic_order": "none"}, "run_times": {"this_property": ["Our DFT code, r²SCAN+rVV10 single point with Bader charges (28 atoms, 50 k-points): 28 s on 16 vCPUs (Intel Xeon)."]}}